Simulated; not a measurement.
{"formula": "Hf2Ni2Ir4B", "space_group": "I4/mmm", "property": "relaxed structure and formation energy", "method": {"name": "r²SCAN", "program": "our DFT code", "known_error": "On magnetic metals in our tests, it missed measured formation enthalpies by 0.08 eV per atom and volumes by 2% on average. Its competing phases and elements may have used any of our builds. Put on one zero, their energies agreed within 0.13 meV per atom in nine of ten, but about one magnetic run in fifty ended in another state."}, "notes": ["A learned potential took the relaxation's first steps, and DFT finished it. No distortion of lower symmetry was looked for, except any that an order of spins or orbitals brings, so the crystal may be unstable against one.", "The values with spin–orbit coupling rest on a further run, with no atom moved and the spins started along c. All the others leave it out. In our tests on six compounds, our DFT code and VASP differed by 0.01 eV per atom on average in the coupling's effect on the formation energy.", "The hull is built from a list of measured and predicted phases of these elements, in the same method. Most of those were relaxed by a learned potential and then loosely by DFT, which in a few left the potential's cell as it was.", "In our tests the cohesive energies of 22 transition metals missed by 0.4 eV per atom on average, and a compound carries its elements' errors in proportion.", "The states at the Fermi level are averaged over about 0.1 eV.", "Our list of phases has no other structure of this formula, so none was compared."], "caution": "Some of these results are doubtful; see the notes after them.", "values": {"formation_energy_eV_per_atom": -0.8, "energy_above_hull_meV_per_atom": 0, "cohesive_energy_eV_per_atom": 7.1, "band_gap_eV": 0.0, "states_at_fermi_level_per_eV_per_atom": 0.41, "unenhanced_sommerfeld_coefficient_mJ_per_K2_per_mol_of_atoms": 0.96, "density_g_per_cm3": 16.82, "volume_Å3_per_atom": 13.76, "magnetic_order": "antiferromagnetic", "kind_of_order_is_decided_in_this_method": false, "net_moment_μB_per_formula_unit": 0.0, "formation_energy_with_spin_orbit_eV_per_atom": -0.788, "band_gap_with_spin_orbit_eV": 0.0, "states_at_fermi_level_with_spin_orbit_per_eV_per_atom": 0.43, "dimensions_of_bonding": 3, "is_polar": false, "nearest_neighbours_Å": {"Ni–B": 2.0, "Ir–B": 2.06, "Hf–Ir": 2.78}, "neighbours": {"Hf": "8 Ir at 2.78 Å and 4 Ni at 2.84 Å [cuboctahedron]", "Ni": "1 B at 2.00 Å, 8 Ir (4 at 2.69 and 4 at 2.87 Å) and 4 Hf at 2.84 Å", "Ir": "1 B at 2.06 Å, 4 Ni (2 at 2.69 and 2 at 2.87 Å), 4 Ir (2 at 2.76 and 2 at 2.92 Å) and 4 Hf at 2.78 Å", "B": "2 Ni at 2.00 Å and 4 Ir at 2.06 Å [BNi₂Ir₄ octahedron]"}, "shortest_distances_of_other_pairs_Å": {"Ni–Ni": 3.7, "Hf–Hf": 3.85}, "lowest_mixture_of_other_formulas": [{"formula": "Hf2Ir6B", "space_group": "Fm-3m", "share_of_atoms": 0.667, "formation_energy_eV_per_atom": -0.918, "structure_is_by_analogy": true}, {"formula": "HfNi3", "space_group": "R-3m", "share_of_atoms": 0.222, "formation_energy_eV_per_atom": -0.498, "structure_is_from": "the Materials Project"}, {"formula": "Hf3Ni20B6", "space_group": "Fm-3m", "share_of_atoms": 0.081, "formation_energy_eV_per_atom": -0.444, "structure_is_from": "the Materials Project"}, {"formula": "HfB2", "space_group": "P6/mmm", "share_of_atoms": 0.031, "formation_energy_eV_per_atom": -1.07, "structure_is_from": "the Materials Project"}], "energy_above_that_mixture_meV_per_atom": -8}, "structure": {"cell": {"a": 5.673, "c": 7.694}, "sites": [["Hf", "4d", 0, 0.5, 0.25], ["Ni", "4e", 0, 0, 0.2596], ["Ir", "8h", 0.2572, 0.2572, 0], ["B", "2a", 0, 0, 0]], "relaxed_in": "r²SCAN", "before_relaxation": {"source": "a guess, made by putting other elements into another crystal's structure, and relaxing or resizing it with learned potentials", "space_group": "I4/mmm", "cell": {"a": 5.688, "c": 7.658}, "sites": [["Hf", "4d", 0, 0.5, 0.25], ["Ni", "4e", 0, 0, 0.2603], ["Ir", "8h", 0.2575, 0.2575, 0], ["B", "2a", 0, 0, 0]]}}, "notes_on_the_results": {"notes": ["The formation energy is relative to hcp Hf, ferromagnetic fcc Ni, fcc Ir and α-rhombohedral B.", "The relaxed crystal is itself among the listed phases, one built by analogy with a form of Hf₂Ni₂Rh₄B.", "The magnetic order is undecided, since the lowest states are too close to rank with confidence. DFT often gives a metal weak moments that the real one lacks, so this one's may not be real."]}, "run_times": {"relaxation_and_ground_state": ["The learned potential PET-OMat, first guess at the structure, which DFT may not use (9 atoms): 9 s on 4 vCPUs (AMD EPYC).", "Our DFT code, r²SCAN single point, 10 runs: from 9 s (9 atoms, 7×7×7 k-mesh, light settings) to 52 s (18 atoms, 144 k-points, spin-polarised, light settings) on 4 vCPUs (AMD EPYC), summing to 4.2 min.", "Our DFT code, r²SCAN single point, 4 runs (18 atoms, spin-polarised, light settings): from 16 s (144 k-points) to 35 s (180 k-points) on 16 vCPUs (AMD EPYC), summing to 1.8 min.", "Our DFT code, r²SCAN relaxation, 2 runs (9 atoms, spin-polarised): 11 s (7×7×7 k-mesh, 5 steps) and 17 s (9×9×9 k-mesh, 4 steps) on 16 vCPUs (AMD EPYC).", "Our DFT code, r²SCAN single point with band energies (9 atoms, 9×9×9 k-mesh, bands at 150 k-points, spin-polarised): 26 s on 16 vCPUs (AMD EPYC).", "Our DFT code, r²SCAN single point with density of states (9 atoms, 6×6×6 k-mesh, 12×12×12 k-mesh for the density of states, spin-polarised): 21 s on 16 vCPUs (AMD EPYC).", "Our DFT code, r²SCAN+SOC single point with density of states (9 atoms, 6×6×6 k-mesh, 12×12×12 k-mesh for the density of states): 60 s on 16 vCPUs (AMD EPYC).", "Together these used 82 vCPU-minutes."]}}